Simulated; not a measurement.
{"formula": "C15H17F2NO", "space_group": "P-1", "property": "spin–orbit splittings at the band edges", "method": {"name": "r²SCAN with spin–orbit coupling", "program": "dft", "known_error": "In our tests on 11 semiconductors with no atom heavier than tellurium, r²SCAN's split-off energies were typically 5% under the measured ones (in Carrier and Wei, arXiv:cond-mat/0403409), while its gaps are usually too narrow, and its spin splittings have had only one test against measurement (Sakano et al., arXiv:1205.3005)."}, "notes": ["The bands, and so the gap, were made self-consistent with spin–orbit coupling, with no atom moved.", "The crystal has an inversion, which with time reversal keeps every level twofold, so no band's spins are split.", "Coordinates of k are in the reciprocal axes of the conventional cell.", "The remaining notes are on the crystal's structure and ground state.", "In a crystal of molecules, the gap in r²SCAN+rVV10 was typically 35 to 45% narrower than by G₀W₀ in our tests."], "structure": {"cell": {"a": 5.501, "b": 10.303, "c": 11.332, "alpha": 75.88, "beta": 91.13, "gamma": 78.47}, "sites": [["C", "2i", -0.0073, 0.2553, 0.0359], ["C", "2i", 0.0146, 0.7707, 0.7466], ["C", "2i", 0.1066, 0.7924, 0.8539], ["C", "2i", 0.1799, 0.2977, 0.2495], ["C", "2i", 0.1871, 0.3249, 0.0311], ["C", "2i", 0.2718, 0.4572, 0.631], ["C", "2i", 0.2799, 0.3446, 0.1392], ["C", "2i", 0.3004, 0.1543, 0.5965], ["C", "2i", 0.301, 0.3762, 0.9132], ["C", "2i", 0.3642, 0.6006, 0.2934], ["C", "2i", 0.4164, 0.3231, 0.7167], ["C", "2i", 0.4134, 0.9147, 0.2036], ["C", "2i", 0.4697, 0.1891, 0.6807], ["C", "2i", 0.4507, 0.1419, 0.896], ["C", "2i", 0.4551, 0.8252, 0.4456], ["H", "2i", 0.0758, 0.7635, 0.0475], ["H", "2i", 0.0929, 0.8075, 0.661], ["H", "2i", 0.098, 0.5042, 0.6628], ["H", "2i", 0.1903, 0.4762, 0.8634], ["H", "2i", 0.2563, 0.8472, 0.8509], ["H", "2i", 0.257, 0.3139, 0.332], ["H", "2i", 0.2444, 0.4534, 0.5363], ["H", "2i", 0.2242, 0.6346, 0.3528], ["H", "2i", 0.2145, 0.915, 0.1957], ["H", "2i", 0.2723, 0.5938, 0.2094], ["H", "2i", 0.3165, 0.9152, 0.4485], ["H", "2i", 0.3175, 0.0815, 0.9369], ["H", "2i", 0.4183, 0.8582, 0.0298], ["H", "2i", 0.4358, 0.3947, 0.1383], ["H", "2i", 0.4504, 0.7319, 0.5145], ["H", "2i", 0.486, 0.3923, 0.9375], ["H", "2i", 0.4296, 0.019, 0.2016], ["O", "2i", 0.4704, 0.5275, 0.6452], ["N", "2i", 0.3168, 0.2821, 0.8353], ["F", "2i", 0.0899, 0.2458, 0.5431], ["F", "2i", 0.2475, 0.0276, 0.6227]], "relaxed_in": "r²SCAN+rVV10", "starting_structure": "a measured one from the Crystallography Open Database"}, "values": {"r²SCAN_gap_without_the_coupling_eV": 3.6, "r²SCAN_gap_with_the_coupling_eV": 3.6, "valence_top_at": "zone-boundary point k = (0, 0.5, 0.5)", "conduction_bottom_at": "zone-boundary point k = (0.5, 0, −0.5)", "valence_spin_splitting_meV": 0, "valence_spin_splitting_coefficient_α_eV_Å": 0, "conduction_spin_splitting_meV": 0, "conduction_spin_splitting_coefficient_α_eV_Å": 0}, "ground_state": {"method": "r²SCAN+rVV10", "program": "dft", "energy_above_hull_meV_per_atom": 278, "magnetic_order": "none"}, "notes_on_the_results": {"notes": ["Without the coupling, neither edge is a threefold level that lies clear of the other bands, so no split-off energy is given.", "The remaining notes are on the crystal's structure and ground state.", "Its volume ends 8% smaller than in the measured structure from which it began. The calculation leaves out thermal and zero-point expansion."]}, "run_times": {"this_property": ["r²SCAN single point, 2 runs (72 atoms): 8 s (16 k-points) and 25 s (84 k-points) on 16 vCPUs (Intel Xeon).", "r²SCAN single point with band energies, 2 runs (72 atoms, 16 k-points): 18 s (bands at 36 k-points) and 26 s (bands at 82 k-points) on 16 vCPUs (Intel Xeon).", "r²SCAN+SOC single point with band energies (72 atoms, 16 k-points, with a search for the band edges over many further k-points): 26 s on 16 vCPUs (Intel Xeon).", "Together these used 27 vCPU-minutes."]}}